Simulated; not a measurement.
{"formula": "C6H5Cl2NO", "space_group": "P2_1/c", "property": "Bader charges", "method": {"name": "r²SCAN+rVV10, with Bader's analysis of the density", "program": "our DFT code", "known_error": "In our tests on over 100 crystals, our DFT code's and VASP's mean charges of an element differed by 0.01 e in the median, and by about 0.3 e at most, in perchlorates, where our DFT code's match a calculation with all the electrons."}, "notes": ["Sites are numbered by element in the order of the structure's list, and are given only where an element's atoms differ by 0.05 e or more.", "A Bader charge is not an oxidation state: in a salt it's usually smaller, and in an alloy it also counts how the atoms share the space.", "Our own script averages the atoms' charges, and gives any maximum of the density on a bond between two like atoms of a non-metal or metalloid to those atoms.", "The remaining notes are on the crystal's structure and ground state.", "In a crystal of molecules, the gap in r²SCAN+rVV10 was typically 35 to 45% narrower than by G₀W₀ in our tests."], "structure": {"cell": {"a": 7.193, "b": 4.89, "c": 20.28, "beta": 104.29}, "sites": [["C", "4e", 0.0057, 0.0338, 0.1032], ["C", "4e", 0.0487, 0.7343, 0.3573], ["C", "4e", 0.092, 0.0875, 0.6883], ["C", "4e", 0.2425, 0.7342, 0.8587], ["C", "4e", 0.3153, 0.1073, 0.9364], ["C", "4e", 0.3764, 0.5901, 0.398], ["H", "4e", 0.0877, 0.2228, 0.4648], ["H", "4e", 0.1515, 0.5085, 0.601], ["H", "4e", 0.2859, 0.5773, 0.8278], ["H", "4e", 0.4093, 0.2547, 0.9679], ["H", "4e", 0.4728, 0.1077, 0.1004], ["O", "4e", 0.0572, 0.631, 0.2083], ["N", "4e", 0.1283, 0.1266, 0.935], ["Cl", "4e", 0.2503, 0.5681, 0.0486], ["Cl", "4e", 0.3243, 0.265, 0.2181]], "relaxed_in": "r²SCAN+rVV10", "starting_structure": "a measured one from the Crystallography Open Database"}, "values": {"mean_charges_e": {"C": 0.4, "H": 0.23, "O": -1.17, "N": -1.37, "Cl": -0.51}, "charges_of_unlike_sites_e": {"C1": 0.56, "C2": 0.06, "C3": 1.23, "C4": 0.0, "C5": 0.48, "C6": 0.06, "H1": 0.53, "H2": 0.19, "H3": 0.13, "H4": 0.18, "H5": 0.13, "Cl1": -0.79, "Cl2": -0.22}, "mean_basin_volumes_Å3": {"C": 9.2, "H": 4.7, "O": 16.8, "N": 12.6, "Cl": 31.7}}, "ground_state": {"method": "r²SCAN+rVV10", "program": "our DFT code", "energy_above_hull_meV_per_atom": 239, "magnetic_order": "none"}, "run_times": {"this_property": ["Our DFT code, r²SCAN+rVV10 single point with Bader charges (60 atoms, 60 k-points): 53 s on 16 vCPUs (Intel Xeon)."]}}